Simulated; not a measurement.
{"formula": "VAu", "space_group": "C2/m", "property": "Bader charges", "method": {"name": "r²SCAN, with Bader's analysis of the density", "program": "our DFT code", "known_error": "In our tests on over 100 crystals, our DFT code's and VASP's mean charges of an element differed by 0.01 e in the median, and by about 0.3 e at most, in perchlorates, where our DFT code's match a calculation with all the electrons."}, "notes": ["A Bader charge is not an oxidation state: in a salt it's usually smaller, and in an alloy it also counts how the atoms share the space.", "Our own script averages the atoms' charges, and gives any maximum of the density on a bond between two like atoms of a non-metal or metalloid to those atoms.", "Electrons between the atoms, as in an electride, count as an atom's unless the density has a maximum there.", "The values leave out spin–orbit coupling.", "The remaining notes are on the crystal's structure and ground state.", "r²SCAN can give a metal moments that are too large, or that the real one lacks, and can choose the wrong order."], "values": {"mean_charges_e": {"V": 0.54, "Au": -0.54}, "mean_basin_volumes_Å3": {"V": 12.8, "Au": 19.0}}, "structure": {"cell": {"a": 3.969, "b": 3.977, "c": 8.051, "beta": 92.6}, "sites": [["V", "4i", 0.2057, 0, 0.1154], ["Au", "4i", 0.2649, 0, 0.6421]], "relaxed_in": "r²SCAN", "starting_structure": "a calculated one from the Alexandria database"}, "ground_state": {"method": "r²SCAN", "program": "our DFT code", "energy_above_hull_meV_per_atom": 107, "magnetic_order": "antiferromagnetic"}, "notes_on_the_results": {"notes": ["The remaining notes are on the crystal's structure and ground state.", "The crystal's relaxation began in space group P2_1/m with 4 atoms in the primitive cell, and didn't keep that symmetry.", "Another structure of this formula, one built by analogy with a form of TaAu, in space group P4/mmm, lies 71 meV per atom below the crystal."]}, "run_times": {"this_property": ["Our DFT code, r²SCAN single point with Bader charges (8 atoms, 672 k-points, spin-polarised): 51 s on 16 vCPUs (AMD EPYC)."]}}